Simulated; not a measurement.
{"formula": "YbMnGe", "space_group": "P-62m", "property": "electric field gradients and quadrupole couplings", "method": {"name": "r²SCAN", "program": "dft", "known_error": "In our tests on 74 crystals, none a known magnet or with a U, 83 quadrupole couplings lay typically 10% from the measured ones, but small ones can be far off, and in four salts with nearly degenerate d orbitals Fe's Mössbauer splittings were mostly 1.6 to 3 times too large."}, "notes": ["The gradients are for atoms at rest. Vzz is the tensor's principal value of largest size. A coupling is the size of eQVzz/h, for the isotope's tabulated quadrupole moment Q (Stone, IAEA, INDC(NDS)-0833, 2021). A site's number counts its element's sites in the structure's order.", "Spin–orbit coupling is left out, which can move the gradients at and beside Yb. In our tests it moved some heavy elements' by next to nothing, and Bi's in Bi₂Se₃ by over half.", "The remaining notes are on the crystal's structure and ground state.", "A real form can lie above another if it is made at high pressure or temperature. DFT can also misrank two forms, as r²SCAN puts rutile above anatase, and hcp Co above bcc.", "r²SCAN binds trivalent Yb too weakly, by about 0.6 eV for each Yb atom beyond its usual error, and divalent YbCl₂ by 0.4, in our tests against measurement. It also puts Yb's filled 4f levels too high, which narrows the gap of a compound of divalent Yb or closes it.", "r²SCAN can give a metal moments that are too large, or that the real one lacks, and can choose the wrong order.", "r²SCAN's large moments on Mn made several metals' volumes over 5% too large in our tests."], "caution": "Some of these results are doubtful; see the notes after them.", "structure": {"cell": {"a": 6.968, "c": 4.261}, "sites": [["Yb", "3f", 0.4233, 0, 0], ["Mn", "3g", 0.7636, 0, 0.5], ["Ge", "1a", 0, 0, 0], ["Ge", "2d", "1/3", "2/3", 0.5]], "relaxed_in": "r²SCAN", "starting_structure": "a measured one from the Crystallography Open Database"}, "values": {"sites": {"Yb": {"Vzz_1e21_V_per_m2": null}, "Mn": {"Vzz_1e21_V_per_m2": 3.21, "asymmetry": 0.79, "Vzz_axis": "along c", "isotope": "55Mn", "quadrupole_coupling_size_MHz": 25.6, "highest_NQR_line_MHz": 7.02}, "Ge1": {"Vzz_1e21_V_per_m2": 1.45, "asymmetry": 0.63, "isotope": "73Ge", "quadrupole_coupling_size_MHz": 6.86, "highest_NQR_line_MHz": 1.11}, "Ge2": {"Vzz_1e21_V_per_m2": -5.63, "asymmetry": 0.34, "isotope": "73Ge", "quadrupole_coupling_size_MHz": 26.7, "highest_NQR_line_MHz": 4.41}}}, "ground_state": {"method": "r²SCAN", "program": "dft", "energy_above_hull_meV_per_atom": 17, "magnetic_order": "antiferromagnetic", "kind_of_order_is_decided_in_this_method": false}, "notes_on_the_results": {"notes": ["In 10²¹ V/m², Vzz comes out as +8.6 (asymmetry 0.08) at Yb. That isn't given as a value, since the f shell may be partly filled, and this calculation can't be relied on for which of its orbitals are filled.", "By Löwdin's projections, Mn's d orbitals hold 5.47 electrons, and dxy + dx²−y² − (dxz + dyz)/2 − dz² is +0.08, with z along the axis of Vzz. These counts move charge from anions to cations, so they compare only between sites with like neighbours, and to about 0.03 electron. A positive imbalance makes Vzz more positive, but uneven p orbitals, which aren't counted, often outweigh it.", "At Ge1 and Ge2, a coarser mesh of k-points may change the gradient by up to a quarter, or by 0.04 × 10²¹ V/m² where it is small.", "The gradients are those of the magnetic state, whose order, uneven filling of the orbitals or slight distortion can give a site a gradient or an asymmetry that the structure's symmetry forbids. Where it makes a site's atoms differ, the largest is given. Vzz runs from +1.83 to +3.21 at Mn, from −3.70 to +8.60 at Yb and from −5.63 to −5.03 at Ge2. An NQR line leaves out the hyperfine field of that order, which would split it.", "The remaining notes are on the crystal's structure and ground state.", "The crystal lies 17 meV per atom above another structure of this formula, a measured one (COD 1531477) in space group Pnma.", "The magnetic order is undecided, since the lowest states are too close to rank with confidence.", "In its magnetic order, a distortion strains the crystal by up to 0.4% and shifts atoms by up to 0.02 Å, which is averaged out in the structure that is given.", "Spin–orbit coupling takes the ground state's density of states at the Fermi level from 1.06 to 2.37 per eV per atom. So large a change may come from a sharp peak, and is then unreliable."]}, "run_times": {"this_property": ["r²SCAN single point with electric field gradients, with its SCF unconverged, 6 runs (18 atoms, spin-polarised): from 6.3 min (240 k-points) to 32 min (528 k-points) on 16 vCPUs (AMD EPYC), summing to 95 min.", "r²SCAN single point with electric field gradients, 5 runs (18 atoms, spin-polarised): from 10 min (240 k-points) to 23 min (528 k-points) on 32 vCPUs, summing to 82 min.", "r²SCAN single point, with its SCF unconverged (18 atoms, 288 k-points, spin-polarised): 11 min on 16 vCPUs (AMD EPYC).", "r²SCAN single point (18 atoms, 288 k-points, spin-polarised): 21 min on 32 vCPUs (Intel Xeon).", "Together these used 83 vCPU-hours."]}}